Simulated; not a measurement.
{"formula": "C18H10F4", "space_group": "P-1", "property": "Bader charges", "method": {"name": "r²SCAN+rVV10, with Bader's analysis of the density", "program": "our DFT code", "known_error": "In our tests on over 100 crystals, our DFT code's and VASP's mean charges of an element differed by 0.01 e in the median, and by about 0.3 e at most, in perchlorates, where our DFT code's match a calculation with all the electrons."}, "notes": ["Sites are numbered by element in the order of the structure's list, and are given only where an element's atoms differ by 0.05 e or more.", "A Bader charge is not an oxidation state: in a salt it's usually smaller, and in an alloy it also counts how the atoms share the space.", "Our own script averages the atoms' charges, and gives any maximum of the density on a bond between two like atoms of a non-metal or metalloid to those atoms.", "The remaining notes are on the crystal's structure and ground state.", "In a crystal of molecules, the gap in r²SCAN+rVV10 was typically 35 to 45% narrower than by G₀W₀ in our tests."], "structure": {"cell": {"a": 3.645, "b": 6.156, "c": 14.08, "alpha": 96.59, "beta": 90.4, "gamma": 98.26}, "sites": [["C", "2i", 0.0524, 0.3152, 0.2481], ["C", "2i", 0.0562, 0.0504, 0.1016], ["C", "2i", 0.1056, 0.3755, 0.3457], ["C", "2i", 0.1097, 0.1062, 0.2057], ["C", "2i", 0.1108, 0.1554, 0.9418], ["C", "2i", 0.1679, 0.2072, 0.0391], ["C", "2i", 0.2181, 0.223, 0.4002], ["C", "2i", 0.2233, 0.9572, 0.2638], ["C", "2i", 0.2793, 0.0151, 0.3615], ["H", "2i", 0.054, 0.5347, 0.3796], ["H", "2i", 0.0452, 0.5701, 0.7956], ["H", "2i", 0.3095, 0.3694, 0.0665], ["H", "2i", 0.2793, 0.7969, 0.2323], ["H", "2i", 0.375, 0.9035, 0.407], ["F", "2i", 0.2716, 0.2795, 0.4956], ["F", "2i", 0.2407, 0.3139, 0.8858]], "relaxed_in": "r²SCAN+rVV10", "starting_structure": "a measured one from the Crystallography Open Database"}, "values": {"mean_charges_e": {"C": 0.11, "H": 0.08, "F": -0.7}, "charges_of_unlike_sites_e": {"C1": -0.02, "C2": 0.05, "C3": 0.02, "C4": 0.01, "C5": 0.45, "C6": 0.02, "C7": 0.45, "C8": -0.01, "C9": 0.02}, "mean_basin_volumes_Å3": {"C": 10.1, "H": 6.2, "F": 15.6}}, "ground_state": {"method": "r²SCAN+rVV10", "program": "our DFT code", "energy_above_hull_meV_per_atom": 233, "magnetic_order": "none"}, "notes_on_the_results": {"notes": ["The remaining notes are on the crystal's structure and ground state.", "Its volume ends 7% smaller than in the measured structure from which it began. The calculation leaves out thermal and zero-point expansion."]}, "run_times": {"this_property": ["Our DFT code, r²SCAN+rVV10 single point with Bader charges (32 atoms, 140 k-points): 14 s on 16 vCPUs (AMD EPYC)."]}}